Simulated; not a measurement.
{"formula": "CoNi", "space_group": "P-3m1", "property": "magnetic moments under pressure", "method": {"name": "r²SCAN, from cells of slightly less and more volume with the shape and atoms relaxed, at 0 K", "program": "dft", "known_error": "In our tests of r²SCAN on three strongly magnetic metals, the net moment's fall with pressure was within 12% of the measured one in two of them, but three times too small in YFe₂, and in 29 crystals whose d ln m/d ln V was 1 or more, another meta-GGA found no magnetic order in half, and typically differed by a factor of two in the rest."}, "notes": ["The remaining notes are on the crystal's structure and ground state.", "r²SCAN puts the magnetic metals Cr, Fe and Co too low in energy beside many of their compounds, so one that has been made can seem unstable, most of all where that element is among its competing phases.", "r²SCAN can give a metal moments that are too large, or that the real one lacks, and can choose the wrong order."], "values": {"log_moment_slope_with_log_volume": 0.59, "hydrostatic_bulk_modulus_GPa": 217}, "structure": {"cell": {"a": 2.467, "c": 8.044}, "sites": [["Co", "2d", "1/3", "2/3", 0.122], ["Ni", "2d", "1/3", "2/3", 0.6268]], "relaxed_in": "r²SCAN", "starting_structure": "a calculated one from the Alexandria database"}, "ground_state": {"method": "r²SCAN", "program": "dft", "energy_above_hull_meV_per_atom": 22, "magnetic_order": "ferromagnetic"}, "notes_on_the_results": {"notes": ["With 2% less and more volume (steps of 0.02 in ln V), and the shape and atoms relaxed, in the same magnetic order, the pressure changes by +4.55 and −4.13 GPa, which is a bulk modulus of 217 GPa. Each 1% of volume changes a by 0.33% and c by 0.33%.", "The integral of the spin density's size, which is 1.50 μB per atom, changes by −1.19% when squeezed and by +1.16% when stretched, so d ln m/d ln V is 0.59. The net moment changes by −0.027 and +0.026 μB per formula unit.", "The remaining notes are on the crystal's structure and ground state.", "The crystal lies 22 meV per atom above another structure of this formula, one from our own calculations in space group Pmma."]}, "run_times": {"this_property": ["r²SCAN relaxation in a fixed cell, 5 runs (4 atoms, 6,075 k-points, spin-polarised): from 21 s (1 step) to 26 s (4 steps) on 16 vCPUs (AMD EPYC), summing to 1.9 min."]}}